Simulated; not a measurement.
{"formula": "Au5In", "space_group": "R32", "property": "plasma frequency and Fermi velocity", "method": {"name": "r²SCAN", "program": "The DFT code and BoltzTraP2 26.3.1", "known_error": "In our tests on 28 metals, its plasma frequencies missed the measured ones by 13% in the median and were mostly too high, most of all in the magnets Fe and FeSn, at 1.7 and 2.6 times the measured."}, "notes": ["BoltzTraP2 interpolated the bands from 580 irreducible k-points. The sums over the Fermi surface are at 300 K, without spin–orbit coupling. The plasma frequency is Drude's, unscreened. All electrons are taken to have one mean free path λ, which isn't calculated. Correlations that make electrons heavier are left out."], "structure": {"cell": {"a": 5.071, "c": 14.601}, "sites": [["Au", "6c", 0, 0, 0.1682], ["Au", "9d", 0.6686, 0, 0], ["In", "3b", 0, 0, 0.5]], "relaxed_in": "r²SCAN", "starting_structure": "a calculated one, made by putting other elements into a structure from the Materials Project or the Crystallography Open Database and relaxing it with the learned potential PET-OMat"}, "values": {"plasma_frequency_eV": 7.7, "rms_fermi_velocity_1e5_m_per_s": 12.0, "resistivity_times_mean_free_path_1e-16_ohm_m2": 10.5, "lowest_plasma_frequency_eV": 7.55, "highest_plasma_frequency_eV": 8.0, "resistivity_times_mean_free_path_along_best_axis_1e-16_ohm_m2": 10.1, "resistivity_times_mean_free_path_along_worst_axis_1e-16_ohm_m2": 10.7}, "ground_state": {"method": "r²SCAN", "program": "dft", "energy_above_hull_meV_per_atom": 0, "magnetic_order": "none"}, "notes_on_the_results": {"notes": ["The plasma frequency is 7.55 eV in the ab plane and 8.00 along c, with a root mean square of 7.70.", "The resistivity times λ is 10.7 × 10⁻¹⁶ Ω m² in the ab plane and 10.1 along c, with a harmonic mean of 10.5."]}, "run_times": {"this_property": ["r²SCAN single point with band energies, 2 runs (6 atoms, 432 k-points): 11 s (bands at 85 k-points) and 20 s (bands at 231 k-points) on 4 vCPUs (AMD EPYC).", "r²SCAN single point with band energies, 3 runs (6 atoms, 432 k-points): from 12 s to 15 s (both of those: bands at 320 k-points) on 16 vCPUs (AMD EPYC), summing to 40 s.", "BoltzTraP2, band interpolation and Boltzmann transport, 3 runs (6 atoms, 4 bands): from 11 s (580 irreducible k-points) to 14 s (85 irreducible k-points) on 4 vCPUs (AMD EPYC), summing to 38 s.", "Together these used 15 vCPU-minutes."]}}